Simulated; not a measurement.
{"series": "Substitutes for In, and its vacancy, at the perfect 60° dislocation (P core) in InP", "what_changes": "the defect", "about": "These values are gathered from the members' own records, and the series may have further members that aren't given here. A pair of members is compared in the methods that have both. The methods disagree on it if two put it in opposite orders, each by more than any stated margin, and it's otherwise too close to tell if one is within that margin. Signs are counted likewise. A percentage is null where the mean size is within the margin. Agreement between methods doesn't show that they're right.", "quantities": [{"quantity": "the binding energy at the best place found, with the Fermi level at mid-gap unless a note says otherwise, in eV (positive for attraction)", "methods_and_checks": ["Plane-wave PAW DFT, on periodic arrays of dislocations 1 to 4 nm apart. r²SCAN relaxed the structures, and the other methods are single points. This kind of calculation missed its small check against measurements. In Si, r²SCAN binds neutral O 44% and neutral B 90% more strongly than measured, and neutral Au 53% more weakly, though measurements average over sites. A weaker check of sites, mostly against images of nitride alloys, passed with 9 of 10: in eight cases in GaN, AlN and diamond (four from one experiment) r²SCAN puts the solute on the observed side of the core, as its size alone would, and in GaN it picks the dislocation that gathers more Al, but not the one that gathers more Mg. Binding energies in other hosts, and the charge levels, are unchecked."], "members": [{"member": "vacancy", "note": "Its charge is +1 at the core and +1 in the perfect crystal. Its Fermi level is 63% of the way up the gap. Its record lists doubts.", "r²SCAN": 1.87, "HSE06": 2.01, "dielectric-dependent r²SCAN hybrid": 2.02}, {"member": "Be", "note": "Its charge is +1 at the core and −1 in the perfect crystal. Its Fermi level is 63% of the way up the gap. Its record lists doubts.", "r²SCAN": 0.48, "HSE06": 0.68, "dielectric-dependent r²SCAN hybrid": 0.44}, {"member": "B", "note": "Its charge is +2 at the core and 0 in the perfect crystal. Its Fermi level is 63% of the way up the gap. Its record lists doubts.", "r²SCAN": 0.97, "HSE06": 1.22, "dielectric-dependent r²SCAN hybrid": 0.96}, {"member": "C", "note": "Its charge is +1 at the core and +1 in the perfect crystal. Its Fermi level is 63% of the way up the gap. The guest has left its site and is bonded to In, as when it changes places with a neighbour, both at the core and in the perfect crystal. Its record lists doubts.", "r²SCAN": 1.96, "HSE06": 2.1, "dielectric-dependent r²SCAN hybrid": 2.07}, {"member": "Mg", "note": "Its charge is +1 at the core and −1 in the perfect crystal. Its Fermi level is 63% of the way up the gap. Its record lists doubts.", "r²SCAN": 0.53, "HSE06": 0.73, "dielectric-dependent r²SCAN hybrid": 0.49}, {"member": "Al", "note": "Its Fermi level is 63% of the way up the gap.", "r²SCAN": 0.18, "HSE06": 0.21, "dielectric-dependent r²SCAN hybrid": 0.2}, {"member": "Si", "note": "Its charge is +1 at the core and +1 in the perfect crystal. Its Fermi level is 63% of the way up the gap. Its record lists doubts.", "r²SCAN": 0.8, "HSE06": 0.86, "dielectric-dependent r²SCAN hybrid": 0.84}, {"member": "P", "note": "Its charge is +2 at the core and +2 in the perfect crystal. Its Fermi level is 63% of the way up the gap. Its record lists doubts.", "r²SCAN": 1.85, "HSE06": 1.98, "dielectric-dependent r²SCAN hybrid": 1.94}, {"member": "Ti", "note": "Its Fermi level is 63% of the way up the gap.", "r²SCAN": 0.84, "HSE06": 0.83, "dielectric-dependent r²SCAN hybrid": 0.83}, {"member": "Cr", "note": "Its charge is +1 at the core and −1 in the perfect crystal. Its Fermi level is 63% of the way up the gap. The main value in HSE06 and the dielectric-dependent r²SCAN hybrid is for another structure at the core, which was relaxed with 4 μB, while r²SCAN's has 2. Its record lists other doubts.", "r²SCAN": 1.1, "HSE06": 1.21, "dielectric-dependent r²SCAN hybrid": 0.95}, {"member": "Mn", "note": "Its charge is +1 at the core and −1 in the perfect crystal. Its Fermi level is 63% of the way up the gap. Its record lists doubts.", "r²SCAN": 0.34, "HSE06": 0.52, "dielectric-dependent r²SCAN hybrid": 0.29}, {"member": "Fe", "note": "Its charge is +1 at the core and −1 in the perfect crystal. Its Fermi level is 63% of the way up the gap. Its record lists doubts.", "r²SCAN": 0.43, "HSE06": 0.44, "dielectric-dependent r²SCAN hybrid": 0.28}, {"member": "Ni", "note": "Its charge is +1 at the core and −1 in the perfect crystal. Its Fermi level is 63% of the way up the gap. Its record lists doubts.", "r²SCAN": 0.8, "HSE06": 0.94, "dielectric-dependent r²SCAN hybrid": 0.7}, {"member": "Cu", "note": "Its charge is +2 at the core and −2 in the perfect crystal. Its Fermi level is 63% of the way up the gap. Its record lists doubts.", "r²SCAN": 1.13, "HSE06": 1.64, "dielectric-dependent r²SCAN hybrid": 1.13}, {"member": "Ga", "note": "Its Fermi level is 63% of the way up the gap."}, {"member": "Ge", "note": "Its charge is +1 at the core and +1 in the perfect crystal. Its Fermi level is 63% of the way up the gap. Its record lists doubts.", "r²SCAN": 0.71, "HSE06": 0.75, "dielectric-dependent r²SCAN hybrid": 0.75}, {"member": "As", "note": "Its charge is +2 at the core and +1 in the perfect crystal. Its Fermi level is 63% of the way up the gap. Its record lists doubts.", "r²SCAN": 1.7, "HSE06": 1.89, "dielectric-dependent r²SCAN hybrid": 1.76}, {"member": "Cd", "note": "Its charge is +1 at the core and −1 in the perfect crystal. Its Fermi level is 63% of the way up the gap. Its record lists doubts.", "r²SCAN": 0.58, "HSE06": 0.77, "dielectric-dependent r²SCAN hybrid": 0.53}, {"member": "Sn", "note": "Its charge is +1 at the core and +1 in the perfect crystal. Its Fermi level is 63% of the way up the gap. Its record lists doubts.", "r²SCAN": 0.44, "HSE06": 0.46, "dielectric-dependent r²SCAN hybrid": 0.46}, {"member": "Au", "note": "Its charge is +2 at the core and −2 in the perfect crystal. Its Fermi level is 63% of the way up the gap. Its record lists doubts.", "r²SCAN": 1.58, "HSE06": 1.96, "dielectric-dependent r²SCAN hybrid": 1.54}]}]}